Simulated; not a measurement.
{"series": "dissociative adsorption, as the face changes (reaction: Si₂H₆(g) → SiH₃* + SiH₃*; crystal: 4H-SiC; cover of the other sites: H)", "what_changes": "the face", "about": "These values are gathered from the members' own records, and the series may have further members that aren't given here. A pair of members is compared in the methods that have both. The methods disagree on it if two put it in opposite orders, each by more than any stated margin, and it's otherwise too close to tell if one is within that margin. Signs are counted likewise. A percentage is null where the mean size is within the margin. Agreement between methods doesn't show that they're right.", "quantities": [{"quantity": "the reaction energy, in eV", "methods_and_checks": ["Plane-wave PAW DFT on slabs in the DFT code, with no zero-point terms. A learned potential proposed the structures, r²SCAN+rVV10 converged them, and any other method is a single point on those. This sort of step missed our check against measurements. Against 3 measured activation energies of hydrides' and HCl's sticking on Si(001) and Ge(001), with zero-point terms added and the lowest of our mechanisms for each, r²SCAN+rVV10 was off by 0.33 eV on average (98% of their mean size), and too low in each. On the same structures the error was 0.26 eV (77%) in HSE06-D3(BJ), 0.21 eV (62%) in rev-vdW-DF2, 0.19 eV (57%) in RPBE. An apparent activation energy of sticking is only a rough measure of the saddle's energy from the gas. RPBE has no dispersion term, so can put a state that dispersion binds, as it does a large adsorbed molecule, far too high. The methods' agreement is therefore also counted without it."], "members": [{"member": "(000-1) with bilayer steps, at two neighbouring atoms of a step's edge (bare Si and bare Si)", "note": "Its own record lists a doubt. The program warned of one of its states in RPBE.", "r²SCAN+rVV10": -2.66, "HSE06-D3(BJ)": -3.16, "rev-vdW-DF2": -2.7, "RPBE": -1.63, "ωB97M-V": -3.2}, {"member": "(000-1), at two neighbouring top atoms (bare C and bare C)", "r²SCAN+rVV10": -4.42, "HSE06-D3(BJ)": -4.94, "rev-vdW-DF2": -4.47, "RPBE": -3.21, "ωB97M-V": -5.14}, {"member": "(0001) with bilayer steps, at two neighbouring atoms of a step's edge (bare C and bare C)", "r²SCAN+rVV10": -3.44, "HSE06-D3(BJ)": -4.02, "rev-vdW-DF2": -3.52, "RPBE": -2.21, "ωB97M-V": -4.15}, {"member": "(0001), at two neighbouring top atoms (bare Si and bare Si)", "note": "Its own record lists a doubt.", "r²SCAN+rVV10": -2.79, "HSE06-D3(BJ)": -3.32, "rev-vdW-DF2": -2.84, "RPBE": -1.76, "ωB97M-V": -3.36}], "agreement": {"margin": 0.03, "all methods but RPBE": {"on_each_member's_sign": {"agree": 4, "disagree": 0}, "on_each_pair's_order": {"agree": 6, "disagree": 0}}, "all methods": {"on_each_member's_sign": {"agree": 4, "disagree": 0}, "on_each_pair's_order": {"agree": 6, "disagree": 0}}, "HSE06-D3(BJ) against r²SCAN+rVV10": {"on_each_member's_sign": {"agree": 4, "disagree": 0}, "on_each_pair's_order": {"agree": 6, "disagree": 0}, "mean_difference": -0.532, "mean_absolute_difference_as_percent_of_the_mean_size": 16.0, "mean_absolute_difference_in_changes_between_members_as_percent_of_their_mean_size": 4.2}, "rev-vdW-DF2 against r²SCAN+rVV10": {"on_each_member's_sign": {"agree": 4, "disagree": 0}, "on_each_pair's_order": {"agree": 6, "disagree": 0}, "mean_difference": -0.055, "mean_absolute_difference_as_percent_of_the_mean_size": 1.7, "mean_absolute_difference_in_changes_between_members_as_percent_of_their_mean_size": 2.0}, "ωB97M-V against r²SCAN+rVV10": {"on_each_member's_sign": {"agree": 4, "disagree": 0}, "on_each_pair's_order": {"agree": 6, "disagree": 0}, "mean_difference": -0.635, "mean_absolute_difference_as_percent_of_the_mean_size": 19.1, "mean_absolute_difference_in_changes_between_members_as_percent_of_their_mean_size": 11.5}, "RPBE against r²SCAN+rVV10": {"on_each_member's_sign": {"agree": 4, "disagree": 0}, "on_each_pair's_order": {"agree": 6, "disagree": 0}, "mean_difference": 1.12, "mean_absolute_difference_as_percent_of_the_mean_size": 33.8, "mean_absolute_difference_in_changes_between_members_as_percent_of_their_mean_size": 13.2}}}]}